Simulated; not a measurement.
{"formula": "Ca2AgZn4Si3", "space_group": "P-4m2", "property": "Bader charges", "method": {"name": "r²SCAN, with Bader's analysis of the density", "program": "our DFT code", "known_error": "In our tests on over 100 crystals, our DFT code's and VASP's mean charges of an element differed by 0.01 e in the median, and by about 0.3 e at most, in perchlorates, where our DFT code's match a calculation with all the electrons."}, "notes": ["Sites are numbered by element in the order of the structure's list, and are given only where an element's atoms differ by 0.05 e or more.", "A Bader charge is not an oxidation state: in a salt it's usually smaller, and in an alloy it also counts how the atoms share the space.", "Our own script averages the atoms' charges, and gives any maximum of the density on a bond between two like atoms of a non-metal or metalloid to those atoms.", "Electrons between the atoms, as in an electride, count as an atom's unless the density has a maximum there."], "structure": {"cell": {"a": 4.116, "c": 10.732}, "sites": [["Ca", "2g", 0, 0.5, 0.256], ["Ag", "1a", 0, 0, 0], ["Zn", "1c", 0.5, 0.5, 0.5], ["Zn", "1d", 0, 0, 0.5], ["Zn", "2g", 0, 0.5, 0.8579], ["Si", "1b", 0.5, 0.5, 0], ["Si", "2g", 0, 0.5, 0.6355]], "relaxed_in": "r²SCAN", "starting_structure": "a calculated one from the Alexandria database"}, "values": {"mean_charges_e": {"Ca": 1.4, "Ag": -0.47, "Zn": -0.03, "Si": -0.74}, "charges_of_unlike_sites_e": {"Zn1": 0.09, "Zn2": 0.08, "Zn3": -0.14, "Si1": -0.46, "Si2": -0.89}, "mean_basin_volumes_Å3": {"Ca": 13.9, "Ag": 21.1, "Zn": 16.3, "Si": 22.6}}, "ground_state": {"method": "r²SCAN", "program": "our DFT code", "energy_above_hull_meV_per_atom": 38, "magnetic_order": "none"}, "run_times": {"this_property": ["Our DFT code, r²SCAN single point with Bader charges (10 atoms, 486 k-points): 32 s on 4 vCPUs (AMD EPYC)."]}}